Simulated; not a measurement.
{"formula": "K2MnInCl6", "space_group": "P-1", "property": "refractive index and optical absorption", "method": {"name": "r²SCAN+U+rVV10 by independent particles, moved to HSE06's gap, without excitons, local fields, phonons or spin–orbit coupling", "program": "dft", "known_error": "We have no test on magnets, and in our tests on 54 other crystals with direct gaps over 1.2 eV, it missed the refractive index measured below the gap by 3% on average."}, "notes": ["In a magnet one shift for all transitions is crude, and those within an ion's own shell, which colour many such crystals, are missing.", "Spin–orbit coupling, which is left out, may change the gap and this spectrum.", "The onsets share the error of HSE06's gap. We have no test on such magnets, and in our tests on 44 magnetic insulators of 3d metals HSE06 missed the measured gap by 0.7 eV on average.", "The remaining notes are on the crystal's structure and ground state.", "In our tests on five chlorides and bromides, the gap in r²SCAN with a U was up to 1.5 eV too narrow.", "r²SCAN+U+rVV10 can choose the wrong magnetic order, or give one to a crystal that really has none."], "caution": "The crystal's structure or ground state is in some doubt; see the notes after the results.", "structure": {"cell": {"a": 6.83, "b": 7.071, "c": 13.01, "alpha": 75.59, "beta": 78.4, "gamma": 64.16}, "sites": [["K", "2i", 0.0901, 0.1451, 0.6321], ["K", "2i", 0.3648, 0.3616, 0.871], ["Mn", "2i", 0.2661, 0.2486, 0.2474], ["In", "1a", 0, 0, 0], ["In", "1h", 0.5, 0.5, 0.5], ["Cl", "2i", 0.0207, 0.6373, 0.6083], ["Cl", "2i", 0.0609, 0.2286, 0.1072], ["Cl", "2i", 0.1031, 0.6783, 0.1515], ["Cl", "2i", 0.3888, 0.8706, 0.3183], ["Cl", "2i", 0.3911, 0.8715, 0.9265], ["Cl", "2i", 0.4586, 0.7001, 0.6894]], "relaxed_in": "r²SCAN+U+rVV10 (U = 1.7 eV on Mn)", "starting_structure": "a calculated one from the Alexandria database"}, "values": {"refractive_index_at_long_wavelengths": 1.8, "electronic_permittivity": 3.25, "refractive_index_at_589_nm": 1.87, "refractive_index_at_589_nm_by_polarisation": {"at 33° from b": 1.84, "at 56° from a": 1.86, "at 31° from c": 1.92}, "birefringence_at_long_wavelengths": 0.039, "birefringence_at_589_nm": 0.077, "abbe_number": null, "onset_of_direct_absorption_at_1_per_μm_eV": 2.53, "onset_above_band_gap_eV": 0.39, "onset_of_direct_absorption_at_10_per_μm_eV": 4.29, "direct_absorption_at_589_nm_per_μm": 0, "efficiency_of_an_ideal_solar_cell_0.5_μm_thick_by_direct_absorption_percent": 7.1}, "ground_state": {"method": "r²SCAN+U+rVV10", "program": "dft", "energy_above_hull_meV_per_atom": 66, "magnetic_order": "antiferromagnetic", "kind_of_order_is_decided_in_this_method": false}, "notes_on_the_results": {"notes": ["Every transition is moved up by 0.58 eV, which makes the least direct gap 2.53 eV, as in HSE06. The band gap in HSE06 is 2.14 eV, and without phonons nothing is absorbed between the two.", "The transition across r²SCAN+U+rVV10's least direct gap is weak: its Kane energy 2|p|²/m is 0.41 eV, as a mean over polarisations. The first transition at that point whose mean Kane energy is 1 eV or more lies 2.04 eV higher.", "Some polarisation reaches 1 per μm at 2.53 eV, and at 2.65 eV all of them do, a spread of 0.12 eV. The first polarisation lies nearly perpendicular to the ab plane and the last at 22° from a, 84° apart.", "Up to 10 eV, the mean ε₂, smoothed by 0.1 eV, has peaks of 0.61 at 2.7 eV, 2.1 at 4.4 eV, 1.7 at 5.0 eV and 2.6 at 7.2 eV.", "The mean index rises by 0.1949 from 656 to 486 nm, for an Abbe number of 4.5, which doesn't count, since the crystal absorbs at or near those wavelengths.", "Sunlight (AM1.5G) offers 11.8 mA/cm² above the band gap of 2.14 eV, of which a film 500 nm thick on a mirror, with no reflection at its front, absorbs 4.2 by direct transitions. With only the radiative loss of a perfect absorber with that gap, a film's efficiency would be 7.1%. With so indirect a gap a real film also absorbs with a phonon's help, as silicon does, and could be far more efficient.", "The remaining notes are on the crystal's structure and ground state.", "The crystal's relaxation began in space group R-3 with 10 atoms in the primitive cell, and didn't keep that symmetry.", "Against the structure on which the magnetic orders were first compared, the lowest one's relaxation strains the crystal by up to 6.6% and shifts atoms by up to 0.83 Å."]}, "run_times": {"this_property": ["HSE06 single point with band energies (40 atoms, 9 k-points, bands at 8 k-points, spin-polarised): 2.8 min on 32 vCPUs (Intel Xeon).", "r²SCAN+U+rVV10 single point with independent-particle optics (40 atoms, 128 k-points, 390 bands, k·p interpolation between the k-points, spin-polarised): 10 min on 32 vCPUs (Intel Xeon).", "r²SCAN+U+rVV10 single point with independent-particle optics (40 atoms, 128 k-points, 1 k-point for the optics, 91 empty bands, spin-polarised): 4.3 min on 32 vCPUs (Intel Xeon).", "Together these used 9.4 vCPU-hours."]}}